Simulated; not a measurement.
{"formula": "MnAl2Te4", "space_group": "I-4", "property": "lattice thermal conductivity", "of": {"temperature_K": 600}, "method": {"name": "the phonons' Boltzmann equation with three-phonon, four-phonon and isotope scattering but none by spins, and wave-like tunnelling between branches, on forces from r²SCAN+rVV10", "program": "The DFT code, phono3py 4.13 and FourPhonon 1.3, with our own scripts for the force constants", "known_error": "In our test of r²SCAN near 300 K on 44 crystals that are bonded in three dimensions, it lay typically 13% above single crystals' measured values and 50% above polycrystals', and one in ten was off by a factor of 2. None of those was a metal or a magnet, or held hydrogen."}, "notes": ["The crystal is taken as perfectly ordered, and any mixing of its elements on one kind of site, as in a solid solution, would usually lower the conductivity, and greatly if their masses differ widely.", "The conductivity is a mean over directions, for the perfect lattice as it is at 0 K, whether or not that survives to this temperature.", "The force constants were fitted to the forces in 100 randomly displaced supercells, with Born charges found by perturbation theory with PBEsol+U, on the crystal as relaxed in that, with a U of 3.9 eV on Mn.", "The strongest bonds set the cubic forces' share, which says little of a loosely held atom.", "The carriers' medians are weighted by the heat that each mode carries, and that of the free path needn't be the product of the other two. These medians follow whichever modes still carry the heat, so more scattering can raise them.", "Branches are counted from the lowest at each wavevector.", "The phonons' mesh has 1,694 wavevectors, and a listed mode's share of the heat is that of all its equivalent wavevectors together. The modes nearest Γ also stand for the longer waves that the mesh misses, so their shares, and those of the lowest frequencies, depend on the mesh. The four-phonon rates are sampled at random, so the lifetime and share of a mode that is scattered mostly that way can be far off.", "Tunnelling between branches is in the conductivity, and is left out of the shares of the heat and of the medians.", "The heat capacity and the diffusivity too are the vibrations' alone.", "Wavevectors q are in the reciprocal axes of the conventional cell.", "The values leave out spin–orbit coupling.", "The remaining notes are on the crystal's structure and ground state.", "Without a U, the gap in r²SCAN+rVV10 of a compound with moments on an open d shell can be several times too narrow.", "With spin–orbit coupling a gap in r²SCAN+rVV10 is usually too narrow, so it needn't be nearer the real one than the gap without.", "r²SCAN+rVV10 can choose the wrong magnetic order, or give one to a crystal that really has none."], "values": {"conductivity_W_per_m_K": 2.2, "conductivity_by_axis_W_per_m_K": {"a": 2.0, "b": 2.0, "c": 2.5}, "isotopically_pure_conductivity_W_per_m_K": 2.2, "conductivity_in_100_nm_grains_W_per_m_K": 1.5, "conductivity_by_axis_within_one_100_nm_grain_W_per_m_K": {"a": 1.4, "b": 1.4, "c": 1.7}, "frequency_below_which_heat_is_carried_in_100_nm_grains_cm-1": {"50%": 38, "90%": 78}, "percent_of_heat_by_the_lowest_three_branches_in_100_nm_grains": 73, "lattice_thermal_diffusivity_mm2_per_s": 1.7, "isochoric_heat_capacity_MJ_per_m3_K": 1.29, "heat_carriers": {"median_free_path_nm": 39, "median_speed_km_per_s": 1.8, "median_lifetime_ps": 18, "percent_of_heat_capacity_that_carries_half_the_heat": 1.3}, "frequency_below_which_heat_is_carried_cm-1": {"50%": 32, "90%": 74}, "percent_of_heat_by_frequency_cm-1": {"0 to 10": 4, "10 to 20": 19, "20 to 30": 21, "30 to 40": 23, "40 to 50": 11, "50 to 60": 5, "60 to 70": 4, "70 to 80": 7, "80 to 90": 2, "over 90": 4}, "percent_of_heat_by_branch": {"1": 32, "2": 29, "3": 20, "4": 2, "5": 2, "6": 4, "7 to 21": 12}, "modes_that_carry_the_most_heat": [{"branch": 3, "at": "q = (1/11, 0, 1/7)", "equivalent_wavevectors": 8, "frequency_cm-1": 23, "speed_km_per_s": 3.5, "lifetime_ps": 29, "percent_of_heat": 2.4}, {"branch": 3, "at": "q = (1/11, 0, 0)", "equivalent_wavevectors": 4, "frequency_cm-1": 16, "speed_km_per_s": 3.1, "lifetime_ps": 56, "percent_of_heat": 2.3}, {"branch": 1, "at": "q = (1/11, 0, 1/7)", "equivalent_wavevectors": 8, "frequency_cm-1": 10, "speed_km_per_s": 1.6, "lifetime_ps": 130, "percent_of_heat": 2.2}, {"branch": 2, "at": "q = (1/11, 0, 1/7)", "equivalent_wavevectors": 8, "frequency_cm-1": 15, "speed_km_per_s": 2.2, "lifetime_ps": 59, "percent_of_heat": 2.0}, {"branch": 2, "at": "q = (1/11, 0, 0)", "equivalent_wavevectors": 4, "frequency_cm-1": 11, "speed_km_per_s": 2.3, "lifetime_ps": 90, "percent_of_heat": 2.0}, {"branch": 1, "at": "q = (1/11, 0, 0)", "equivalent_wavevectors": 4, "frequency_cm-1": 10, "speed_km_per_s": 2.0, "lifetime_ps": 110, "percent_of_heat": 2.0}, {"branch": 3, "at": "q = (1/11, 1/11, 1/7)", "equivalent_wavevectors": 8, "frequency_cm-1": 30, "speed_km_per_s": 3.4, "lifetime_ps": 22, "percent_of_heat": 1.6}, {"branch": 3, "at": "q = (0, 0, 1/7)", "equivalent_wavevectors": 2, "frequency_cm-1": 13, "speed_km_per_s": 3.2, "lifetime_ps": 84, "percent_of_heat": 1.4}], "heat_capacity_weighted_anharmonic_linewidth_percent_of_frequency": 2.2, "that_linewidth_without_four_phonon_scattering_percent": 1.2, "cubic_forces_at_classical_thermal_displacements_percent_of_harmonic": 27, "four_phonon_percent_of_heat_carrying_phonons_scattering": 17, "tunnelling_percent_of_conductivity": 3}, "structure": {"cell": {"a": 6.11, "c": 11.792}, "sites": [["Mn", "2a", 0, 0, 0], ["Al", "2b", 0, 0, 0.5], ["Al", "2c", 0, 0.5, 0.25], ["Te", "8g", 0.2322, 0.2529, 0.6342]], "relaxed_in": "r²SCAN+rVV10", "starting_structure": "a calculated one from the Alexandria database"}, "ground_state": {"method": "r²SCAN+rVV10", "program": "dft", "energy_above_hull_meV_per_atom": 0, "magnetic_order": "antiferromagnetic"}, "notes_on_the_results": {"notes": ["The forces are those of the antiferromagnetic state that was calculated, at 0 K. Its spins then have less symmetry than the crystal, so the fit averages the force constants over their domains, and misses the harmonic forces by 0.8%. Heat that the spins carry is left out, and so is their scattering of phonons. That scattering would lower the lattice's part, above all where the spins are disordered. In our test at 300 K, MnF₂, MnO and MnTe, and NiO and Fe₂O₃ with a U, came out at 0.7 to 1.4 times their measured conductivities, but Cr₂O₃ at 3.4 times.", "The conductivity would be 23% higher without four-phonon scattering, and 1% lower in the relaxation-time approximation.", "Our own correction for the longest sound waves, which phono3py's mesh samples poorly, gives 9% of the conductivity.", "The grains' walls are taken to scatter every phonon. The conductivity in grains includes 0.08 W/(m K) of tunnelling, which was calculated again with the walls' scattering added to the modes' widths. The values by axis within one grain include tunnelling.", "Tunnelling isn't calculated again for the mean values without four-phonon scattering and with one isotope of each element, but is held at 0.07 W/(m K).", "By the fitted force constants, the lowest optical mode at Γ is 59 cm⁻¹, with 83% of its kinetic energy on Te and 14% on Mn; and the lowest mode of the waves that double the cell, at q = (1/2, 1/2, 0), is 38 cm⁻¹, with 79% of its kinetic energy on Te and 12% on Mn. Under 40 cm⁻¹ the fit can be off by tens of cm⁻¹, and can hide a weak instability. A mode can be low because its atoms are heavy, so these shares needn't show which atom is held most loosely.", "A separate calculation of its harmonic spectrum, by frozen waves, found no imaginary mode at its own wavevectors."]}, "run_times": {"this_property": ["Drawing of randomly displaced supercells: 2 s on 4 vCPUs (Intel Xeon).", "r²SCAN+rVV10 single point, 104 runs (spin-polarised): from 18 s (42 atoms, 6 k-points) to 2.3 min (70 atoms, 6 k-points) on 16 vCPUs, summing to 66 min.", "PBEsol+U single point (14 atoms, 24 k-points, spin-polarised): 16 s on 4 vCPUs (AMD EPYC).", "PBEsol+U single point (14 atoms, 90 k-points, spin-polarised): 27 s on 16 vCPUs (AMD EPYC).", "PBEsol+U relaxation (14 atoms, 24 k-points, spin-polarised, 5 steps): 15 s on 16 vCPUs (AMD EPYC).", "PBEsol+U single point with band energies, 3 runs (14 atoms, 90 k-points, spin-polarised): from 23 s (bands at 15 k-points) to 51 s (bands at 113 k-points) on 16 vCPUs (AMD EPYC), summing to 1.7 min.", "PBEsol+U DFPT permittivity and Born charges with their ground state (14 atoms, 40 k-points, 90-point k-mesh for the density and further k-points of its own for the field's response, spin-polarised): 3.0 min on 16 vCPUs (AMD EPYC).", "phono3py and FourPhonon, phonon Boltzmann transport with three-phonon scattering and randomly sampled four-phonon processes, after a fit of force constants to given forces (7 atoms, 1,694 three-phonon q-points): 4.5 min on 16 vCPUs (Intel Xeon).", "Together these used 20 vCPU-hours."]}}